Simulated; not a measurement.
{"formula": "Ca2MnO4", "space_group": "Cmce", "property": "Bader charges", "method": {"name": "r²SCAN+U (U = 1.7 eV on Mn), with Bader's analysis of the density", "program": "our DFT code", "known_error": "In our tests on over 100 crystals, our DFT code's and VASP's mean charges of an element differed by 0.01 e in the median, and by about 0.3 e at most, in perchlorates, where our DFT code's match a calculation with all the electrons."}, "notes": ["Sites are numbered by element in the order of the structure's list, and are given only where an element's atoms differ by 0.05 e or more.", "A Bader charge is not an oxidation state: in a salt it's usually smaller, and in an alloy it also counts how the atoms share the space.", "Our own script averages the atoms' charges, and gives any maximum of the density on a bond between two like atoms of a non-metal or metalloid to those atoms.", "The remaining notes are on the crystal's structure and ground state.", "In our tests on oxides, the gap in r²SCAN with a U missed measured ones by 0.5 eV on average, and was about as often too wide as too narrow.", "r²SCAN+U can choose the wrong magnetic order, or give one to a crystal that really has none."], "values": {"mean_charges_e": {"Ca": 1.58, "Mn": 2.01, "O": -1.29}, "charges_of_unlike_sites_e": {"O1": -1.36, "O2": -1.23}, "mean_basin_volumes_Å3": {"Ca": 11.5, "Mn": 6.4, "O": 12.8}}, "structure": {"cell": {"a": 12.067, "b": 5.169, "c": 5.169}, "sites": [["Ca", "8d", 0.3514, 0, 0], ["Mn", "4a", 0, 0, 0], ["O", "8d", 0.161, 0, 0], ["O", "8f", 0, 0.2053, 0.2947]], "relaxed_in": "r²SCAN+U (U = 1.7 eV on Mn)", "starting_structure": "a calculated one from the Alexandria database"}, "ground_state": {"method": "r²SCAN+U", "program": "our DFT code", "energy_above_hull_meV_per_atom": 0, "magnetic_order": "antiferromagnetic"}, "notes_on_the_results": {"notes": ["The remaining notes are on the crystal's structure and ground state.", "The crystal's relaxation began in space group Pbca with 28 atoms in the primitive cell, and ended within 0.03 Å of the higher symmetry of space group Cmce."]}, "run_times": {"this_property": ["Our DFT code, r²SCAN+U single point with Bader charges (28 atoms, 147 k-points, spin-polarised): 59 s on 16 vCPUs (AMD EPYC)."]}}